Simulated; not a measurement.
{"formula": "C18H14MnN8O4", "space_group": "P-1", "property": "phonon spectrum", "method": {"name": "harmonic phonons by finite displacements in r²SCAN+rVV10", "program": "The DFT code for the forces and phonopy 4.13 for the interpolation, with our own scripts for the force constants and sums", "known_error": "In our tests of r²SCAN on magnetic insulators, mostly with a U, the highest optical frequency at Γ, without any longitudinal shift, was typically 1% from the measured one and at worst 35% (17 crystals), and the entropy, which lacks the spins' part, up to 22% too low (4)."}, "notes": ["The force constants are from frozen waves at 8 distinct wavevectors, on a superlattice that is at least 16 Å across.", "The LO–TO splitting is from Born charges and ε∞ found by perturbation theory with PBEsol+U, on the crystal as relaxed in PBEsol+U, with a U of 3.9 eV on Mn, so the longitudinal modes and the highest frequency are less sure than the rest.", "The optical frequencies at Γ are without the shift of the longitudinal modes.", "The sums over the modes are given whether or not the crystal survives to each temperature, and leave out anharmonicity, thermal expansion and the spins' part.", "An instability between the calculated wavevectors could be missed, as could a weak one to a uniform strain.", "The Debye temperature is that of a Debye spectrum with the same mean frequency, and can lie far from the usual one, which rests on the sound waves.", "Wavevectors q are in the reciprocal axes of the conventional cell.", "The remaining notes are on the crystal's structure and ground state.", "Without a U, the gap in r²SCAN+rVV10 of a compound with moments on an open d shell can be several times too narrow.", "r²SCAN+rVV10 can choose the wrong magnetic order, or give one to a crystal that really has none."], "caution": "Some of these results are doubtful; see the notes after them.", "structure": {"cell": {"a": 8.066, "b": 8.013, "c": 9.123, "alpha": 85.81, "beta": 70.74, "gamma": 68.36}, "sites": [["Mn", "1a", 0, 0, 0], ["C", "2i", 0.0981, 0.4925, 0.6945], ["C", "2i", 0.1852, 0.5665, 0.0523], ["C", "2i", 0.2358, 0.3187, 0.2315], ["C", "2i", 0.2649, 0.5279, 0.5831], ["C", "2i", 0.2849, 0.3921, 0.0843], ["C", "2i", 0.2858, 0.0853, 0.4144], ["C", "2i", 0.36, 0.1656, 0.2791], ["C", "2i", 0.4433, 0.298, 0.9575], ["C", "2i", 0.4471, 0.9106, 0.8007], ["O", "2i", 0.055, 0.0254, 0.2135], ["O", "2i", 0.0699, 0.3894, 0.3402], ["N", "2i", 0.1076, 0.7086, 0.0169], ["N", "2i", 0.2215, 0.0205, 0.5255], ["N", "2i", 0.2863, 0.9756, 0.8656], ["N", "2i", 0.4297, 0.7717, 0.1521], ["H", "2i", 0.0408, 0.9879, 0.6914], ["H", "2i", 0.0805, 0.5235, 0.8141], ["H", "2i", 0.1091, 0.3542, 0.6809], ["H", "2i", 0.1766, 0.9369, 0.214], ["H", "2i", 0.2552, 0.6646, 0.6015], ["H", "2i", 0.2763, 0.5078, 0.4627], ["H", "2i", 0.3925, 0.4332, 0.6026]], "relaxed_in": "r²SCAN+rVV10", "starting_structure": "a measured one from the Crystallography Open Database"}, "values": {"has_imaginary_modes": null, "highest_frequency_cm-1": 3535, "optical_frequencies_at_gamma_cm-1": [42, 56, 62, 70, 74, 76, 84, 98, 98, 102, 106, 111, 113, 119, 126, 130, 137, 138, 146, 149, 157, 157, 162, 172, 180, 188, 193, 195, 199, 211, 218, 221, 228, 231, 234, 240, 242, 247, 278, 283, 321, 332, 335, 355, 389, 391, 433, 437, 477, 482, 489, 492, 509, 511, 513, 515, 544, 546, 582, 584, 596, 599, 630, 631, 642, 643, 668, 670, 703, 705, 731, 731, 785, 786, 828, 832, 868, 871, 950, 951, 1016, 1018, 1126, 1130, 1158, 1160, 1218, 1220, 1268, 1268, 1286, 1287, 1321, 1321, 1367, 1372, 1392, 1404, 1447, 1452, 1464, 1473, 1476, 1479, 1483, 1484, 1495, 1499, 1642, 1645, 2239, 2244, 2252, 2256, 2270, 2270, 2296, 2296, 3033, 3033, 3056, 3057, 3112, 3112, 3115, 3115, 3138, 3138, 3388, 3390, 3511, 3512], "highest_longitudinal_frequency_at_gamma_cm-1": 3535, "frequencies_at_zone_boundary_cm-1": {"q = (0, 1/2, 1/2)": [9, 32, 43, 61, 62, 70, 73, 74, 83, 86, 94, 95, 103, 104, 106, 113, 115, 124, 124, 126, 145, 147, 153, 158, 165, 166, 169, 180, 186, 188, 200, 206, 212, 214, 216, 226, 229, 234, 237, 247, 252, 280, 282, 321, 333, 335, 356, 389, 393, 436, 436, 477, 479, 490, 490, 507, 508, 514, 516, 545, 546, 580, 583, 598, 600, 630, 630, 642, 644, 667, 669, 703, 705, 732, 741, 784, 790, 828, 831, 869, 872, 952, 952, 1016, 1019, 1126, 1130, 1158, 1160, 1219, 1221, 1268, 1268, 1286, 1288, 1321, 1322, 1367, 1372, 1392, 1404, 1445, 1455, 1464, 1474, 1475, 1478, 1484, 1495, 1499, 1501, 1644, 1644, 2239, 2244, 2253, 2263, 2270, 2274, 2297, 2297, 3033, 3033, 3056, 3057, 3112, 3113, 3114, 3115, 3138, 3138, 3387, 3397, 3514, 3515], "q = (0, 0, 1/2)": [20, 28, 35, 50, 51, 64, 72, 75, 80, 93, 96, 100, 103, 106, 110, 114, 120, 122, 123, 138, 140, 143, 148, 157, 157, 169, 174, 176, 191, 193, 198, 203, 208, 217, 217, 231, 232, 236, 238, 247, 252, 277, 285, 312, 335, 335, 358, 389, 390, 434, 436, 477, 482, 488, 492, 509, 511, 513, 514, 544, 546, 582, 583, 598, 599, 630, 631, 642, 643, 668, 669, 705, 705, 730, 733, 783, 789, 829, 831, 868, 871, 950, 952, 1016, 1018, 1126, 1130, 1158, 1160, 1218, 1221, 1268, 1269, 1286, 1287, 1321, 1321, 1369, 1371, 1393, 1404, 1446, 1454, 1464, 1474, 1477, 1478, 1486, 1493, 1495, 1501, 1644, 1645, 2239, 2244, 2254, 2255, 2274, 2276, 2296, 2297, 3033, 3033, 3056, 3057, 3112, 3113, 3114, 3115, 3138, 3138, 3387, 3408, 3513, 3514], "q = (0, 1/2, 0)": [20, 30, 39, 50, 52, 60, 72, 78, 85, 90, 97, 97, 104, 105, 109, 114, 120, 126, 128, 131, 139, 148, 150, 150, 162, 163, 165, 165, 192, 192, 203, 208, 213, 218, 224, 225, 229, 232, 235, 249, 251, 276, 286, 310, 336, 339, 355, 391, 392, 435, 437, 477, 479, 490, 490, 507, 509, 514, 516, 545, 545, 581, 583, 598, 600, 630, 631, 642, 644, 667, 669, 704, 705, 733, 744, 786, 787, 828, 832, 869, 871, 951, 951, 1017, 1018, 1126, 1130, 1158, 1160, 1219, 1221, 1267, 1268, 1286, 1287, 1321, 1322, 1368, 1372, 1392, 1404, 1449, 1452, 1464, 1474, 1476, 1479, 1490, 1491, 1495, 1502, 1642, 1645, 2239, 2246, 2256, 2258, 2270, 2276, 2296, 2297, 3033, 3033, 3056, 3057, 3112, 3112, 3115, 3115, 3138, 3138, 3389, 3391, 3512, 3514], "q = (1/2, 1/2, 1/2)": [23, 29, 36, 40, 46, 62, 68, 80, 80, 84, 87, 93, 100, 104, 110, 111, 118, 130, 130, 137, 140, 146, 152, 157, 159, 162, 176, 185, 188, 194, 195, 205, 209, 216, 219, 223, 231, 233, 243, 244, 247, 282, 283, 323, 332, 336, 356, 389, 390, 435, 436, 478, 480, 489, 492, 510, 511, 513, 515, 546, 546, 582, 583, 598, 602, 630, 631, 642, 643, 668, 670, 704, 705, 735, 744, 783, 789, 829, 830, 867, 872, 950, 951, 1015, 1019, 1127, 1130, 1158, 1160, 1218, 1221, 1268, 1268, 1286, 1287, 1321, 1322, 1368, 1372, 1390, 1407, 1445, 1455, 1464, 1474, 1476, 1476, 1485, 1489, 1496, 1500, 1643, 1644, 2238, 2246, 2253, 2258, 2269, 2271, 2296, 2298, 3033, 3033, 3056, 3057, 3112, 3112, 3115, 3115, 3138, 3138, 3385, 3394, 3511, 3513], "q = (1/2, 0, 0)": [26, 39, 40, 55, 61, 67, 74, 81, 87, 88, 95, 98, 100, 108, 111, 114, 116, 120, 121, 128, 135, 137, 156, 159, 164, 165, 173, 178, 185, 192, 199, 201, 211, 212, 221, 225, 229, 234, 240, 246, 249, 281, 282, 319, 334, 335, 358, 390, 392, 433, 438, 476, 481, 490, 491, 507, 509, 514, 515, 544, 546, 583, 583, 598, 604, 630, 631, 643, 643, 668, 668, 703, 704, 731, 732, 786, 787, 830, 830, 868, 873, 951, 952, 1014, 1022, 1127, 1130, 1158, 1160, 1220, 1222, 1268, 1268, 1287, 1288, 1321, 1322, 1372, 1372, 1390, 1407, 1450, 1452, 1464, 1475, 1476, 1478, 1484, 1491, 1496, 1497, 1642, 1646, 2240, 2244, 2253, 2267, 2270, 2271, 2296, 2296, 3033, 3033, 3056, 3057, 3112, 3112, 3115, 3115, 3138, 3138, 3389, 3396, 3516, 3518], "q = (1/2, 1/2, 0)": [31, 36, 38, 49, 51, 64, 75, 76, 88, 89, 93, 99, 102, 106, 107, 112, 113, 126, 126, 129, 134, 146, 154, 158, 164, 165, 175, 180, 190, 194, 198, 203, 211, 216, 217, 226, 230, 238, 240, 245, 248, 280, 282, 314, 333, 337, 358, 389, 390, 435, 435, 478, 479, 489, 492, 510, 511, 513, 515, 546, 546, 582, 583, 599, 603, 630, 630, 642, 644, 668, 669, 703, 705, 736, 738, 787, 787, 829, 830, 868, 871, 950, 952, 1014, 1020, 1126, 1130, 1158, 1161, 1219, 1220, 1268, 1268, 1286, 1287, 1321, 1322, 1369, 1372, 1390, 1407, 1448, 1452, 1465, 1474, 1476, 1478, 1481, 1493, 1496, 1497, 1643, 1645, 2238, 2245, 2254, 2257, 2269, 2274, 2296, 2297, 3033, 3033, 3056, 3057, 3112, 3112, 3115, 3115, 3138, 3138, 3391, 3396, 3513, 3516], "q = (1/2, 0, 1/2)": [37, 41, 41, 54, 55, 63, 64, 76, 78, 92, 96, 97, 102, 106, 108, 112, 116, 128, 128, 132, 143, 145, 148, 155, 160, 166, 169, 169, 189, 193, 199, 206, 209, 217, 219, 226, 232, 238, 239, 246, 250, 281, 282, 309, 335, 340, 356, 391, 392, 435, 437, 476, 482, 490, 491, 506, 509, 514, 515, 544, 545, 583, 583, 598, 601, 629, 632, 642, 643, 668, 668, 703, 704, 731, 732, 783, 789, 829, 830, 869, 872, 951, 952, 1016, 1020, 1127, 1130, 1158, 1160, 1220, 1220, 1268, 1268, 1287, 1287, 1321, 1322, 1369, 1371, 1390, 1407, 1444, 1454, 1464, 1475, 1476, 1479, 1481, 1496, 1498, 1502, 1644, 1645, 2240, 2245, 2256, 2257, 2271, 2273, 2296, 2297, 3033, 3033, 3057, 3057, 3112, 3112, 3115, 3115, 3138, 3138, 3385, 3396, 3512, 3514]}, "dispersion_cm-1": {"(ζ, 0, 0)": {"ζ = 0": [0, 0, 0, 42, 56, 63, 70, 74, 76, 84, 97, 98, 102, 106, 111, 113, 119, "…", 3138, 3388, 3395, 3512, 3534], "ζ = 1/4*": [19, 27, 41, 51, 59, 66, 68, 77, 79, 88, 92, 97, 104, 105, 110, "…", 3138, 3388, 3396, 3512, 3527], "ζ = 1/2": [26, 39, 40, 55, 61, 67, 74, 81, 87, 88, 95, 98, 100, 108, 111, "…", 3138, 3389, 3396, 3516, 3518]}, "(0, ζ, 0)": {"ζ = 0": [0, 0, 0, 42, 56, 63, 70, 74, 77, 85, 97, 98, 102, 106, 111, 113, 119, "…", 3138, 3388, 3392, 3512, 3514], "ζ = 1/4*": [15, 21, 39, 45, 58, 63, 68, 77, 78, 83, 94, 99, 102, 105, 109, "…", 3138, 3389, 3391, 3512, 3514], "ζ = 1/2": [21, 30, 39, 50, 52, 60, 72, 78, 85, 90, 97, 97, 104, 105, 109, "…", 3138, 3389, 3391, 3512, 3513]}, "(0, 0, ζ)": {"ζ = 0": [0, 0, 0, 42, 56, 63, 70, 74, 77, 85, 97, 99, 102, 106, 111, 113, 119, "…", 3138, 3388, 3412, 3512, 3519], "ζ = 1/4*": [18, 21, 30, 42, 56, 66, 68, 72, 77, 87, 98, 101, 102, 106, 111, "…", 3138, 3388, 3410, 3512, 3517], "ζ = 1/2": [20, 28, 35, 50, 51, 64, 72, 75, 80, 93, 95, 100, 103, 106, 110, "…", 3138, 3387, 3408, 3513, 3514]}}, "density_of_states": {"bin_width_cm-1": 200, "percent_of_modes": [23, 14, 11, 9, 4, 4, 8, 8, 1, 0, 0, 6, 0, 0, 0, 7, 1, 2]}, "mean_frequency_cm-1": 990, "mean_frequency_by_element_cm-1": {"Mn": 170, "C": 821, "O": 479, "N": 535, "H": 1673}, "debye_temperature_of_the_mean_frequency_K": 1900, "widest_gap_cm-1": 735, "branch_groups": [{"branches": 41, "range_cm-1": [0, 254], "kinetic_energy_percent": {"N": 37, "C": 33, "O": 15}}, {"branches": 2, "range_cm-1": [276, 286], "kinetic_energy_percent": {"C": 36, "H": 36, "O": 16, "N": 12}}, {"branches": 1, "range_cm-1": [309, 323], "kinetic_energy_percent": {"O": 75, "C": 12}}, {"branches": 2, "range_cm-1": [331, 341], "kinetic_energy_percent": {"C": 57, "O": 16, "N": 14, "H": 12}}, {"branches": 1, "range_cm-1": [355, 362], "kinetic_energy_percent": {"O": 63, "Mn": 25}}, {"branches": 2, "range_cm-1": [388, 393], "kinetic_energy_percent": {"C": 61, "H": 15, "N": 14, "O": 11}}, {"branches": 2, "range_cm-1": [433, 438], "kinetic_energy_percent": {"C": 66, "N": 15, "O": 14}}, {"branches": 4, "range_cm-1": [476, 492], "kinetic_energy_percent": {"C": 80, "N": 19}}, {"branches": 4, "range_cm-1": [506, 516], "kinetic_energy_percent": {"C": 74, "N": 23}}, {"branches": 2, "range_cm-1": [544, 546], "kinetic_energy_percent": {"C": 85, "N": 12}}, {"branches": 2, "range_cm-1": [580, 584], "kinetic_energy_percent": {"C": 85}}, {"branches": 2, "range_cm-1": [596, 608], "kinetic_energy_percent": {"H": 86}}, {"branches": 2, "range_cm-1": [629, 632], "kinetic_energy_percent": {"C": 58, "O": 24, "N": 12}}, {"branches": 2, "range_cm-1": [642, 644], "kinetic_energy_percent": {"C": 72, "N": 21}}, {"branches": 2, "range_cm-1": [667, 670], "kinetic_energy_percent": {"C": 62, "N": 27}}, {"branches": 2, "range_cm-1": [703, 709], "kinetic_energy_percent": {"C": 86}}, {"branches": 2, "range_cm-1": [729, 750], "kinetic_energy_percent": {"H": 90}}, {"branches": 2, "range_cm-1": [783, 790], "kinetic_energy_percent": {"H": 96}}, {"branches": 2, "range_cm-1": [828, 832], "kinetic_energy_percent": {"H": 90}}, {"branches": 2, "range_cm-1": [867, 873], "kinetic_energy_percent": {"C": 49, "O": 26, "H": 16}}, {"branches": 2, "range_cm-1": [950, 952], "kinetic_energy_percent": {"C": 64, "N": 18, "H": 11}}, {"branches": 2, "range_cm-1": [1014, 1022], "kinetic_energy_percent": {"C": 59, "H": 31}}, {"branches": 2, "range_cm-1": [1126, 1130], "kinetic_energy_percent": {"C": 56, "H": 41}}, {"branches": 2, "range_cm-1": [1158, 1161], "kinetic_energy_percent": {"H": 57, "C": 38}}, {"branches": 2, "range_cm-1": [1218, 1222], "kinetic_energy_percent": {"C": 63, "O": 21}}, {"branches": 2, "range_cm-1": [1267, 1270], "kinetic_energy_percent": {"C": 80, "N": 14}}, {"branches": 2, "range_cm-1": [1286, 1288], "kinetic_energy_percent": {"C": 77, "N": 16}}, {"branches": 2, "range_cm-1": [1321, 1322], "kinetic_energy_percent": {"H": 87, "C": 10}}, {"branches": 2, "range_cm-1": [1367, 1373], "kinetic_energy_percent": {"H": 55, "C": 40}}, {"branches": 1, "range_cm-1": [1390, 1394], "kinetic_energy_percent": {"H": 74, "C": 26}}, {"branches": 1, "range_cm-1": [1404, 1407], "kinetic_energy_percent": {"H": 73, "C": 26}}, {"branches": 2, "range_cm-1": [1444, 1455], "kinetic_energy_percent": {"C": 52, "H": 41}}, {"branches": 1, "range_cm-1": [1464, 1465], "kinetic_energy_percent": {"H": 93}}, {"branches": 7, "range_cm-1": [1473, 1507], "kinetic_energy_percent": {"H": 65, "C": 34}}, {"branches": 2, "range_cm-1": [1642, 1649], "kinetic_energy_percent": {"H": 94}}, {"branches": 6, "range_cm-1": [2238, 2284], "kinetic_energy_percent": {"C": 63, "N": 37}}, {"branches": 2, "range_cm-1": [2295, 2298], "kinetic_energy_percent": {"C": 63, "N": 37}}, {"branches": 2, "range_cm-1": [3033, 3033], "kinetic_energy_percent": {"H": 97}}, {"branches": 2, "range_cm-1": [3056, 3057], "kinetic_energy_percent": {"H": 95}}, {"branches": 4, "range_cm-1": [3112, 3115], "kinetic_energy_percent": {"H": 91}}, {"branches": 2, "range_cm-1": [3138, 3138], "kinetic_energy_percent": {"H": 90}}, {"branches": 2, "range_cm-1": [3385, 3414], "kinetic_energy_percent": {"H": 95}}, {"branches": 2, "range_cm-1": [3510, 3535], "kinetic_energy_percent": {"H": 93}}], "zero_point_energy_meV_per_atom": 184.2, "vibrational_free_energy_meV_per_atom": {"50 K": 184, "100 K": 182, "200 K": 175, "298 K": 162, "600 K": 102, "1000 K": -19}, "vibrational_entropy_J_per_K_mol_atoms": {"50 K": 1.8, "100 K": 4.7, "200 K": 9.9, "298 K": 14.1, "600 K": 24.1, "1000 K": 33.5}, "isochoric_heat_capacity_J_per_K_mol_atoms": {"50 K": 2.8, "100 K": 5.7, "200 K": 9.3, "298 K": 11.9, "600 K": 16.8, "1000 K": 20.1}, "isochoric_specific_heat_at_298_K_J_per_g_K": 1.16, "mean_on_site_force_constant_N_per_m": {"Mn": 126, "C": 817, "O": 522, "N": 641, "H": 238}, "rms_displacement_along_one_axis_at_298_K_Å": null, "rms_displacement_along_one_axis_at_0_K_Å": null, "rms_displacement_by_axis_at_298_K_Å": null}, "ground_state": {"method": "r²SCAN+rVV10", "program": "dft", "energy_above_hull_meV_per_atom": 344, "magnetic_order": "ferromagnetic", "kind_of_order_is_decided_in_this_method": false}, "notes_on_the_results": {"notes": ["No mode is imaginary at the wavevectors that were calculated. Between them the interpolation dips to 10i cm⁻¹ in a few modes, which is probably its own error. Calculated directly at q = (1/4, 1/4, 3/8), where it gave 7i, the lowest mode is 16 cm⁻¹.", "The mode of 9 cm⁻¹ at q = (0, 1/2, 1/2) is within the calculation's noise of zero, and so might be imaginary.", "The zone's boundary is listed only where a wave doubles the cell. The softest mode there has 48% of its kinetic energy on C, 30% on N and 17% on O. H moves furthest.", "The displacements are unsettled and may be far off, and the sums at 50 to 200 K are less sure than the rest, since they rest on the longest waves, which the interpolation makes too soft.", "The forces are those of its calculated ferromagnetic order at 0 K.", "The dispersion's lines are in the reciprocal axes of the conventional cell, and run from Γ up to the wave that doubles the primitive cell. A point with * is interpolated, which is least sure for the lowest branches, and can make a real mode imaginary. At ζ = 0 the longitudinal modes have their shift for that direction. Here the interpolation may well make the lowest modes too soft. Only the lowest and the highest modes are listed, and … stands for the rest.", "The remaining notes are on the crystal's structure and ground state.", "Its volume ends 8% smaller than in the measured structure from which it began. The calculation leaves out thermal and zero-point expansion.", "The magnetic order is undecided, since the lowest states are too close to rank with confidence. The spins lie 8.0 Å or more apart and hardly couple, so they would be paramagnetic at all but the lowest temperatures.", "The gap depends on the order: in r²SCAN+rVV10 and on the same k-points, another state, with opposed spins and no net moment, has a gap that is 0.07 eV wider."]}, "run_times": {"this_property": ["r²SCAN+rVV10 single point, 695 runs (spin-polarised): from 26 s (45 atoms, 4×4×4 k-mesh) to 13 min (360 atoms, 8 k-points) on 16 vCPUs, summing to 25 h.", "PBEsol+U single point (45 atoms, 18 k-points, spin-polarised): 10 s on 16 vCPUs (Intel Xeon).", "PBEsol+U relaxation, 3 runs (45 atoms, spin-polarised): from 24 s (18 k-points, 2 steps) to 1.9 min (18 k-points, 22 steps) on 16 vCPUs (Intel Xeon), summing to 3.1 min.", "PBEsol+U single point with band energies, 2 runs (45 atoms, 72 k-points, spin-polarised): 72 s (bands at 78 k-points) and 74 s (bands at 54 k-points) on 16 vCPUs (Intel Xeon).", "PBEsol+U DFPT permittivity and Born charges with their ground state (45 atoms, 36 k-points, further k-points of its own for the field's response, spin-polarised): 3.4 min on 16 vCPUs (Intel Xeon).", "phonopy, phonon spectrum and thermal properties from given force constants (45 atoms): 27 s on 4 vCPUs (AMD EPYC).", "phonopy, phonon density of states from given force constants (45 atoms): 11 s on 4 vCPUs (AMD EPYC).", "phonopy, phonon dispersion from given force constants (45 atoms): 3 s on 4 vCPUs (AMD EPYC).", "Together these used 398 vCPU-hours."]}}